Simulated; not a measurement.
{"formula": "BaPd2As2", "space_group": "P2_1/m", "property": "orbital make-up of the electronic states", "method": {"name": "r²SCAN, with Löwdin's projections of the states", "program": "our DFT code", "known_error": "In our tests on 61 crystals, our DFT code and VASP agreed within 0.05 eV on a centre and 1 point on a share nine times in ten, but another choice of orbitals often changes a share by 10 to 60% of itself, and typically moves a centre by 0.1 eV, or by 0.3 for an early metal's d and 0.7 for a metal's p."}, "notes": ["Our DFT code projects the states on free atoms' orbitals, made orthogonal by Löwdin's method, and our own script averages over energy, so counts and shares are approximate.", "A shell's centre is the mean energy of the middle 80% of its filled states, over all its element's atoms, and its marks are the means around their 10% and 90% points. Its count includes its share of the bonds, so a formally empty shell has one too.", "Energies are from the Fermi level, and states are counted down to −12 eV, or −17 for Ba 5p, As 4s and As 4p. A shell may have gaps between its marks, so its centre is a mean and needn't be a level. Weight in a distant band can pull a mark far out, and the centre too.", "Densities of states are of both spins, and are converged to about 5%, except beside narrow peaks and in dips. Those at the Fermi level are averaged over about 0.1 eV, so beside a steep edge they take in its tail.", "The rest of the states lies in shells that aren't named, such as most elements' outer s, or in no orbital, as between the atoms. Most metals' empty p shells aren't projected on, so their neighbours' counts and shares take in part of that weight.", "The empty d shell of Ba is projected on for the shares, and not for the counts.", "The d shell of Ba is wide enough to take in part of the neighbours' states, so its weight at the Fermi level can be too high.", "These states are calculated without spin–orbit coupling, which would split Ba 5p."], "caution": "The crystal's structure or ground state is in some doubt; see the notes after the results.", "structure": {"cell": {"a": 4.58, "b": 4.555, "c": 10.155, "beta": 90.2}, "sites": [["Ba", "2e", 0.2486, 0.25, 0.2485], ["Pd", "2e", 0.2522, 0.25, 0.886], ["Pd", "2e", 0.721, 0.25, 0.4988], ["As", "2e", 0.2382, 0.25, 0.6236], ["As", "2e", 0.7525, 0.25, 0.9992]], "relaxed_in": "r²SCAN", "starting_structure": "a calculated one from the Alexandria database"}, "values": {"filled_shells": {"Ba 5p": {"electrons_per_atom": 6.0, "centre_eV": -13.19, "lower_mark_eV": -13.6, "upper_mark_eV": -11.5}, "Pd 4d": {"electrons_per_atom": 9.3, "centre_eV": -3.19, "lower_mark_eV": -4.8, "upper_mark_eV": -1.5}, "As 4s": {"electrons_per_atom": 1.7, "centre_eV": -11.01, "lower_mark_eV": -12.6, "upper_mark_eV": -5.5}, "As 4p": {"electrons_per_atom": 3.8, "centre_eV": -3.24, "lower_mark_eV": -5.5, "upper_mark_eV": -0.6}}, "states_at_the_fermi_level_per_eV_per_atom": 0.54, "mean_states_per_eV_per_atom_in_ranges_from_the_fermi_level": {"−1.5 to 0 eV": 0.6, "−0.3 to 0 eV": 0.56, "0 to 0.3 eV": 0.51, "0 to 1.5 eV": 0.37}, "shares_at_the_fermi_level_percent": {"As 4p": 45, "Pd 4d": 31, "Ba 5d": 15, "As 4s": 3, "the rest": 5}, "states_at_the_fermi_level_per_eV_per_atom_of_its_element": {"Ba 5d": 0.4, "Pd 4d": 0.42, "As 4s": 0.044, "As 4p": 0.61}}, "ground_state": {"method": "r²SCAN", "program": "our DFT code", "energy_above_hull_meV_per_atom": 16, "magnetic_order": "none"}, "notes_on_the_results": {"notes": ["Within 1.5 eV of the Fermi level the density of states, per eV and atom and averaged over about 0.1 eV, is highest (0.76) at −1.10 eV. Within 1.5 eV of the Fermi level it is lowest (0.20) at the upper end of that range.", "The remaining notes are on the crystal's structure and ground state.", "The crystal lies 16 meV per atom above another structure of this formula, one from the Materials Project in space group I4/mmm."]}, "run_times": {"this_property": ["Our DFT code, r²SCAN single point with density of states, 2 runs (10 atoms, 256 k-points, 1,470-point k-mesh for the density of states): 56 to 84 s each on 16 vCPUs (Intel Xeon).", "Of these, the runs added for the analysis of the shells (methods run: r²SCAN) used 22 vCPU-minutes.", "Of these, the runs added for the analysis of the Fermi level (methods run: r²SCAN) used 15 vCPU-minutes.", "A calculation may also rest on runs that weren't added for it."]}}